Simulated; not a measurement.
{"formula": "CsFeMo2O8", "space_group": "P-3", "property": "dielectric response", "method": {"name": "r²SCAN+U (U = 2.5 eV on Fe and 2.7 eV on Mo) finite displacements for the vibrations and the Born charges, by forces and Berry phases, and HSE06 perturbation theory for the electronic permittivity, at 0 K, in its magnetic order and averaged over that order's domains", "program": "dft", "known_error": "In our tests of this method on magnetic insulators in which HSE06 gave a value, most of them with a U, the electronic permittivity was typically 5% from the measured one (12 crystals, whose mean errors reached 10%), and the static one typically 7% (15, many measured at room temperature, whose mean errors reached 21%)."}, "notes": ["Perturbation theory here doesn't take r²SCAN with spin, so the electronic permittivity is HSE06's, on the same structure.", "The indices and the reflectance, at normal incidence, hold well below the gap and above the vibrations, and the polarisability is by Clausius and Mossotti's relation. A single permittivity is a mean over directions, and the single index and the reflectance follow from the mean electronic permittivity. The principal indices are listed lowest first, and the birefringence is their spread.", "Tensors have x along a and y in the plane of a and b, and a Born tensor is that of the atom at its site's listed position, with a row for each direction of the field. An element's sites are numbered in the structure's order.", "The listed frequencies are harmonic, at Γ and transverse, with each degenerate set given once. Stability away from Γ wasn't calculated.", "The remaining notes are on the crystal's structure and ground state.", "In our tests on oxides, the gap in r²SCAN with a U missed measured ones by 0.5 eV on average, and was about as often too wide as too narrow.", "r²SCAN+U can choose the wrong magnetic order, or give one to a crystal that really has none."], "structure": {"cell": {"a": 5.567, "c": 8.219}, "sites": [["Cs", "1a", 0, 0, 0], ["Fe", "1b", 0, 0, 0.5], ["Mo", "2d", "1/3", "2/3", 0.2928], ["O", "2d", "1/3", "2/3", 0.083], ["O", "6g", 0.0882, 0.3248, 0.3577]], "relaxed_in": "r²SCAN+U (U = 2.5 eV on Fe and 2.7 eV on Mo)", "starting_structure": "a calculated one from the Materials Project"}, "values": {"static_permittivity": 8.15, "electronic_permittivity": 3.2, "ionic_permittivity": 4.95, "refractive_index": 1.79, "principal_refractive_indices": [1.725, 1.821, 1.821], "birefringence": 0.096, "reflectance_below_the_gap": 0.08, "electronic_polarisability_Å3_per_formula_unit": 22.3, "static_permittivity_tensor": [[9.12, 0, 0], [0, 9.12, 0], [0, 0, 6.22]], "electronic_permittivity_tensor": [[3.32, 0, 0], [0, 3.32, 0], [0, 0, 2.98]], "born_charges_e": [{"site": "Cs", "mean": 1.37, "tensor": [[1.3, 0.03, 0], [-0.03, 1.3, 0], [0, 0, 1.51]]}, {"site": "Fe", "mean": 4.92, "tensor": [[5.45, 1.0, 0], [-1.0, 5.45, 0], [0, 0, 3.87]]}, {"site": "Mo", "mean": 4.25, "tensor": [[4.52, -0.5, 0], [0.5, 4.52, 0], [0, 0, 3.7]]}, {"site": "O1", "mean": -1.37, "tensor": [[-0.7, 0, 0], [0, -0.7, 0], [0, 0, -2.71]]}, {"site": "O2", "mean": -2.01, "tensor": [[-0.87, -0.26, 0.04], [-0.26, -3.92, 1.33], [0.07, 0.99, -1.23]]}], "infrared_active_frequencies_cm-1": [61, 71, 149, 175, 228, 262, 304, 373, 384, 792, 872, 959], "permittivity_that_each_adds": [0.52, 0.61, 0.2, 0.04, 1.8, 0.02, 0.38, 0.23, 0.17, 0.8, 0.19, 0.0], "other_optical_frequencies_cm-1": [59, 104, 155, 217, 333, 357, 362, 771, 954, 965], "highest_polar_longitudinal_frequency_cm-1": 964}, "ground_state": {"method": "r²SCAN+U", "program": "dft", "energy_above_hull_meV_per_atom": 0, "magnetic_order": "antiferromagnetic"}, "notes_on_the_results": {"notes": ["Of the 4.95 that the ions add to the mean permittivity, 1.80 comes from the vibration at 228 cm⁻¹ (kinetic energy 67% Fe and 25% O), 0.80 from that at 792 cm⁻¹ (80% O and 20% Mo) and 0.61 from that at 71 cm⁻¹ (73% Cs, 13% Mo and 11% O). The lowest vibration that adds 0.1 or more is at 61 cm⁻¹ (74% Cs and 13% Mo), and adds 0.52. The polar vibrations' mean frequency, weighted by what each adds and taken over inverse squares, is 126 cm⁻¹.", "The lowest optical vibration's kinetic energy is 70% O and 30% Mo, and the highest one's 99% O.", "The structure's symmetry forbids piezoelectricity.", "For comparison, the crystal was relaxed again and calculated wholly in PBEsol, with a U of 3.5 eV on Fe and 4.38 eV on Mo. Its volume there is 0.8% larger. Its gap on the k-mesh is then 2.32 eV. That gives a mean electronic permittivity of 3.65 and a static one of 9.39, with the lowest vibration at 44 cm⁻¹. That relaxation, and any run in PBEsol with phonons or Berry phases, count in this record's times, but not in its values."]}, "run_times": {"this_property": ["r²SCAN+U finite-difference Γ-point phonons with their ground state (24 atoms, 45 k-points, spin-polarised): 10 min on 16 vCPUs (AMD EPYC).", "r²SCAN+U single point with Berry-phase polarisation, 37 runs (24 atoms, 54 k-points, spin-polarised): 11 to 41 s each on 16 vCPUs (AMD EPYC), summing to 19 min.", "HSE06 single point (24 atoms, 12 k-points, spin-polarised): 36 s on 16 vCPUs (AMD EPYC).", "HSE06 DFPT permittivity and Born charges with their ground state (24 atoms, 12 k-points, further k-points of its own for the field's response, spin-polarised): 6.4 min on 32 vCPUs (AMD EPYC).", "PBEsol+U single point, 2 runs (24 atoms, spin-polarised): 9 s (24 k-points) and 22 s (96 k-points) on 16 vCPUs (AMD EPYC).", "PBEsol+U relaxation (24 atoms, 24 k-points, spin-polarised, 7 steps): 20 s on 16 vCPUs (AMD EPYC).", "PBEsol+U single point with band energies, 2 runs (24 atoms, 96 k-points, spin-polarised): 34 s (bands at 60 k-points) and 48 s (bands at 124 k-points) on 16 vCPUs (AMD EPYC).", "PBEsol+U DFPT Γ-point phonons, permittivity and Born charges with their ground state (24 atoms, 45 k-points, further k-points of its own for the field's response, spin-polarised): 2.6 min on 16 vCPUs (AMD EPYC).", "Together these used 13 vCPU-hours."]}}